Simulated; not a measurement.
{"material": "amorphous Al₀.₇Y₀.₃O₁.₅ on 4H-SiC", "family": "amorphous insulators on GaN and silicon carbide", "design": {"channel": "4H-SiC", "host": "Al", "guest": "Y", "share": 0.3, "nitrogen": 0}, "what": "one periodic stack of amorphous Al₀.₇Y₀.₃O₁.₅ and 4H-SiC(0001), with two interfaces", "formula": "Al31Y13C120H24O78Si120", "method": "Quenched from the melt with the learned potential PET-MAD, and partly relaxed in r²SCAN with the channel's inner planes held. The barriers use this stack's line-up, HSE06 edges for the channel, and dielectric-dependent PBE0 edges for the vibrating glass. The channel is two mirrored halves, whose backs are capped with hydrogen and face each other across a gap.", "check_against_measurements": {"summary": "Barriers for holes were compared with 18 photoemission values from three groups, mostly of simple oxides on GaN. A change of insulator within one group's values was 0.63 eV off, against 1.03 eV for predicting no change, but among the metal oxides alone it was hardly better than predicting no change. Barriers for electrons failed the same check (1.6 eV off, no better than no change), and oxynitrides, the interface's own dipole and the other properties are unchecked.", "properties": {"barrier for holes": {"bar": "missed, with an error in a change of 0.63 eV, where 0.5 was allowed and predicting no change gives 1.03", "least_change_taken_as_resolved": "0.65 eV"}}, "failed": {"barrier for electrons": "an error in a change of 1.63 eV, against a bar of 0.50 and 1.60 for predicting no change"}}, "known_limit": "Against 12 measured cases on GaN and SiC, ten of this method's conduction edges were within about 0.8 eV, as often high as low. MgO's was about 3 eV too low, and that of an oxide of Al and Ti 1.5 eV too high. So a change in the barrier for electrons between insulators was no better than predicting none.", "caveats": ["By our own rule, a cell is partly crystallised if its cations' strongest Bragg peak is over half a perfect crystal's. Glassy ones have 0.15 to 0.4 of it, and some lie between.", "The hybrid's gaps of these glasses can miss those of real films by about 2 eV either way. Silica's is 9.9 eV against a measured 8.9 (Afanas'ev and Stesmans, 2000), and MgO's barriers on GaN are 2.3 eV for holes and 0.1 for electrons, against a measured 1.2 and 2.8 (Supardan and colleagues, 2019)."], "against_photoemission": "This very pair wasn't compared. In the check's Al₂O₃ on 4H-SiC, the insulator's conduction edge over the channel's valence edge is 0.82 eV below one group's measured value, and the barrier for holes is 0.71 eV above one group's measured value. This design may miss by another amount.", "quench_ps": 13.8, "partly_crystallised": false, "strongest_bragg_peak_of_the_cations": 0.198, "barriers_ev": {"electrons": 0.707, "holes": 2.733}, "r2scan_gap_at_one_k_point_ev": 1.747, "largest_force_left_ev_angstrom": 0.489, "structure_from_learned_potential": {"lattice_angstrom": [[9.228, 5.328, 0.0], [-9.228, 5.328, 0.0], [0.0, 0.0, 44.871]], "sites_fractional": [["Si", 0.9968, 0.5035, 0.6111], ["Si", 0.1682, 0.8381, 0.6109], ["Si", 0.0029, 0.0033, 0.6109], ["Si", 0.1704, 0.338, 0.6109], ["Si", 0.3262, 0.6629, 0.6118], ["Si", 0.3372, 0.1767, 0.6089], ["Si", 0.5091, 0.5108, 0.6109], ["Si", 0.6659, 0.8347, 0.6094], ["Si", 0.5007, 0.0013, 0.6114], ["Si", 0.6687, 0.3387, 0.6101], ["Si", 0.8353, 0.6735, 0.6094], ["Si", 0.8306, 0.1658, 0.6119], ["C", 0.164, 0.6691, 0.597], ["C", 0.3357, 0.0052, 0.5978], ["C", 0.1673, 0.1711, 0.5968], ["C", 0.3363, 0.5022, 0.5972], ["C", 0.4964, 0.8323, 0.5974], ["C", 0.5048, 0.3409, 0.5962], ["C", 0.6707, 0.6732, 0.5953], ["C", 0.8344, 0.0025, 0.5971], ["C", 0.6669, 0.1694, 0.5971], ["C", 0.8337, 0.5044, 0.5968], ["C", 0.0031, 0.8376, 0.5963], ["C", 0.0002, 0.3355, 0.5985], ["Si", 0.1659, 0.667, 0.5548], ["Si", 0.3339, 0.0007, 0.5549], ["Si", 0.1665, 0.1676, 0.5544], ["Si", 0.3339, 0.5003, 0.5549], ["Si", 0.4989, 0.8327, 0.5549], ["Si", 0.501, 0.3349, 0.5543], ["Si", 0.6672, 0.6678, 0.5539], ["Si", 0.8335, 0.0004, 0.5547], ["Si", 0.6666, 0.1669, 0.5548], ["Si", 0.8336, 0.5008, 0.5545], ["Si", 0.0005, 0.8339, 0.5544], ["Si", 1.0, 0.3335, 0.5552], ["C", 0.1667, 0.5, 0.5407], ["C", 0.3333, 0.8333, 0.5407], ["C", 0.1667, 1.0, 0.5407], ["C", 0.3333, 0.3333, 0.5407], ["C", 0.5, 0.6667, 0.5407], ["C", 0.5, 0.1667, 0.5407], ["C", 0.6667, 0.5, 0.5407], ["C", 0.8333, 0.8333, 0.5407], ["C", 0.6667, 1.0, 0.5407], ["C", 0.8333, 0.3333, 0.5407], ["C", 0.0, 0.6667, 0.5407], ["C", 0.0, 0.1667, 0.5407], ["Si", 0.1667, 0.5, 0.4985], ["Si", 0.3333, 0.8333, 0.4985], ["Si", 0.1667, 1.0, 0.4985], ["Si", 0.3333, 0.3333, 0.4985], ["Si", 0.5, 0.6667, 0.4985], ["Si", 0.5, 0.1667, 0.4985], ["Si", 0.6667, 0.5, 0.4985], ["Si", 0.8333, 0.8333, 0.4985], ["Si", 0.6667, 1.0, 0.4985], ["Si", 0.8333, 0.3333, 0.4985], ["Si", 0.0, 0.6667, 0.4985], ["Si", 0.0, 0.1667, 0.4985], ["C", 0.1667, 0.6667, 0.4844], ["C", 0.3333, 0.0, 0.4844], ["C", 0.1667, 0.1667, 0.4844], ["C", 0.3333, 0.5, 0.4844], ["C", 0.5, 0.8333, 0.4844], ["C", 0.5, 0.3333, 0.4844], ["C", 0.6667, 0.6667, 0.4844], ["C", 0.8333, 0.0, 0.4844], ["C", 0.6667, 0.1667, 0.4844], ["C", 0.8333, 0.5, 0.4844], ["C", 0.0, 0.8333, 0.4844], ["C", 0.0, 0.3333, 0.4844], ["Si", 0.1667, 0.6667, 0.4424], ["Si", 0.3333, 0.0, 0.4424], ["Si", 0.1667, 0.1667, 0.4424], ["Si", 0.3333, 0.5, 0.4424], ["Si", 0.5, 0.8333, 0.4424], ["Si", 0.5, 0.3333, 0.4424], ["Si", 0.6667, 0.6667, 0.4424], ["Si", 0.8333, 0.0, 0.4424], ["Si", 0.6667, 0.1667, 0.4424], ["Si", 0.8333, 0.5, 0.4424], ["Si", 0.0, 0.8333, 0.4424], ["Si", 0.0, 0.3333, 0.4424], ["C", 1.0, 0.5, 0.4285], ["C", 0.1667, 0.8333, 0.4285], ["C", 0.0, 0.0, 0.4285], ["C", 0.1667, 0.3333, 0.4285], ["C", 0.3333, 0.6667, 0.4285], ["C", 0.3333, 0.1667, 0.4285], ["C", 0.5, 0.5, 0.4285], ["C", 0.6667, 0.8333, 0.4285], ["C", 0.5, 1.0, 0.4285], ["C", 0.6667, 0.3333, 0.4285], ["C", 0.8333, 0.6667, 0.4285], ["C", 0.8333, 0.1667, 0.4285], ["Si", 1.0, 0.5, 0.3863], ["Si", 0.1667, 0.8333, 0.3863], ["Si", 0.0, 0.0, 0.3863], ["Si", 0.1667, 0.3333, 0.3863], ["Si", 0.3333, 0.6667, 0.3863], ["Si", 0.3333, 0.1667, 0.3863], ["Si", 0.5, 0.5, 0.3863], ["Si", 0.6667, 0.8333, 0.3863], ["Si", 0.5, 1.0, 0.3863], ["Si", 0.6667, 0.3333, 0.3863], ["Si", 0.8333, 0.6667, 0.3863], ["Si", 0.8333, 0.1667, 0.3863], ["C", 0.1667, 0.6667, 0.3722], ["C", 0.3333, 0.0, 0.3722], ["C", 0.1667, 0.1667, 0.3722], ["C", 0.3333, 0.5, 0.3722], ["C", 0.5, 0.8333, 0.3722], ["C", 0.5, 0.3333, 0.3722], ["C", 0.6667, 0.6667, 0.3722], ["C", 0.8333, 0.0, 0.3722], ["C", 0.6667, 0.1667, 0.3722], ["C", 0.8333, 0.5, 0.3722], ["C", 0.0, 0.8333, 0.3722], ["C", 0.0, 0.3333, 0.3722], ["H", 0.1667, 0.6667, 0.3484], ["H", 0.3333, 0.0, 0.3484], ["H", 0.1667, 0.1667, 0.3484], ["H", 0.3333, 0.5, 0.3484], ["H", 0.5, 0.8333, 0.3484], ["H", 0.5, 0.3333, 0.3484], ["H", 0.6667, 0.6667, 0.3484], ["H", 0.8333, 0.0, 0.3484], ["H", 0.6667, 0.1667, 0.3484], ["H", 0.8333, 0.5, 0.3484], ["H", 0.0, 0.8333, 0.3484], ["H", 0.0, 0.3333, 0.3484], ["Si", 0.002, 0.5005, 0.9968], ["Si", 0.1676, 0.8344, 0.0008], ["Si", 0.0034, 0.0014, 0.9989], ["Si", 0.1646, 0.3329, 0.9999], ["Si", 0.3352, 0.6691, 0.9981], ["Si", 0.3346, 0.1683, 0.0005], ["Si", 0.5048, 0.5058, 0.0006], ["Si", 0.6701, 0.8384, 0.0026], ["Si", 0.5022, 0.0035, 0.9998], ["Si", 0.6693, 0.3366, 0.0001], ["Si", 0.837, 0.6703, 0.9997], ["Si", 0.8316, 0.1654, 0.9986], ["C", 0.1681, 0.667, 0.0128], ["C", 0.3356, 0.0023, 0.0141], ["C", 0.1687, 0.1682, 0.0137], ["C", 0.3342, 0.5017, 0.013], ["C", 0.4999, 0.8359, 0.0136], ["C", 0.5004, 0.3359, 0.0136], ["C", 0.6696, 0.6697, 0.015], ["C", 0.8383, 0.0039, 0.0139], ["C", 0.6678, 0.168, 0.0139], ["C", 0.8368, 0.5027, 0.0128], ["C", 0.0021, 0.8356, 0.0142], ["C", 0.9984, 0.3334, 0.0131], ["Si", 0.1666, 0.6661, 0.0554], ["Si", 0.3339, 0.0005, 0.0563], ["Si", 0.1669, 0.1668, 0.056], ["Si", 0.3332, 0.5005, 0.0557], ["Si", 0.4993, 0.8337, 0.056], ["Si", 0.4998, 0.3337, 0.0561], ["Si", 0.6673, 0.6669, 0.0566], ["Si", 0.8349, 0.0012, 0.0561], ["Si", 0.6671, 0.1669, 0.056], ["Si", 0.8345, 0.5005, 0.0554], ["Si", 0.0, 0.8336, 0.0561], ["Si", 0.9992, 0.3334, 0.0554], ["C", 0.1667, 0.5, 0.07], ["C", 0.3333, 0.8333, 0.07], ["C", 0.1667, 1.0, 0.07], ["C", 0.3333, 0.3333, 0.07], ["C", 0.5, 0.6667, 0.07], ["C", 0.5, 0.1667, 0.07], ["C", 0.6667, 0.5, 0.07], ["C", 0.8333, 0.8333, 0.07], ["C", 0.6667, 1.0, 0.07], ["C", 0.8333, 0.3333, 0.07], ["C", 0.0, 0.6667, 0.07], ["C", 0.0, 0.1667, 0.07], ["Si", 0.1667, 0.5, 0.1122], ["Si", 0.3333, 0.8333, 0.1122], ["Si", 0.1667, 1.0, 0.1122], ["Si", 0.3333, 0.3333, 0.1122], ["Si", 0.5, 0.6667, 0.1122], ["Si", 0.5, 0.1667, 0.1122], ["Si", 0.6667, 0.5, 0.1122], ["Si", 0.8333, 0.8333, 0.1122], ["Si", 0.6667, 1.0, 0.1122], ["Si", 0.8333, 0.3333, 0.1122], ["Si", 0.0, 0.6667, 0.1122], ["Si", 0.0, 0.1667, 0.1122], ["C", 0.1667, 0.6667, 0.1263], ["C", 0.3333, 0.0, 0.1263], ["C", 0.1667, 0.1667, 0.1263], ["C", 0.3333, 0.5, 0.1263], ["C", 0.5, 0.8333, 0.1263], ["C", 0.5, 0.3333, 0.1263], ["C", 0.6667, 0.6667, 0.1263], ["C", 0.8333, 0.0, 0.1263], ["C", 0.6667, 0.1667, 0.1263], ["C", 0.8333, 0.5, 0.1263], ["C", 0.0, 0.8333, 0.1263], ["C", 0.0, 0.3333, 0.1263], ["Si", 0.1667, 0.6667, 0.1684], ["Si", 0.3333, 0.0, 0.1684], ["Si", 0.1667, 0.1667, 0.1684], ["Si", 0.3333, 0.5, 0.1684], ["Si", 0.5, 0.8333, 0.1684], ["Si", 0.5, 0.3333, 0.1684], ["Si", 0.6667, 0.6667, 0.1684], ["Si", 0.8333, 0.0, 0.1684], ["Si", 0.6667, 0.1667, 0.1684], ["Si", 0.8333, 0.5, 0.1684], ["Si", 0.0, 0.8333, 0.1684], ["Si", 0.0, 0.3333, 0.1684], ["C", 1.0, 0.5, 0.1822], ["C", 0.1667, 0.8333, 0.1822], ["C", 0.0, 0.0, 0.1822], ["C", 0.1667, 0.3333, 0.1822], ["C", 0.3333, 0.6667, 0.1822], ["C", 0.3333, 0.1667, 0.1822], ["C", 0.5, 0.5, 0.1822], ["C", 0.6667, 0.8333, 0.1822], ["C", 0.5, 1.0, 0.1822], ["C", 0.6667, 0.3333, 0.1822], ["C", 0.8333, 0.6667, 0.1822], ["C", 0.8333, 0.1667, 0.1822], ["Si", 1.0, 0.5, 0.2245], ["Si", 0.1667, 0.8333, 0.2245], ["Si", 0.0, 0.0, 0.2245], ["Si", 0.1667, 0.3333, 0.2245], ["Si", 0.3333, 0.6667, 0.2245], ["Si", 0.3333, 0.1667, 0.2245], ["Si", 0.5, 0.5, 0.2245], ["Si", 0.6667, 0.8333, 0.2245], ["Si", 0.5, 1.0, 0.2245], ["Si", 0.6667, 0.3333, 0.2245], ["Si", 0.8333, 0.6667, 0.2245], ["Si", 0.8333, 0.1667, 0.2245], ["C", 0.1667, 0.6667, 0.2385], ["C", 0.3333, 0.0, 0.2385], ["C", 0.1667, 0.1667, 0.2385], ["C", 0.3333, 0.5, 0.2385], ["C", 0.5, 0.8333, 0.2385], ["C", 0.5, 0.3333, 0.2385], ["C", 0.6667, 0.6667, 0.2385], ["C", 0.8333, 0.0, 0.2385], ["C", 0.6667, 0.1667, 0.2385], ["C", 0.8333, 0.5, 0.2385], ["C", 0.0, 0.8333, 0.2385], ["C", 0.0, 0.3333, 0.2385], ["H", 0.1667, 0.6667, 0.2624], ["H", 0.3333, 0.0, 0.2624], ["H", 0.1667, 0.1667, 0.2624], ["H", 0.3333, 0.5, 0.2624], ["H", 0.5, 0.8333, 0.2624], ["H", 0.5, 0.3333, 0.2624], ["H", 0.6667, 0.6667, 0.2624], ["H", 0.8333, 0.0, 0.2624], ["H", 0.6667, 0.1667, 0.2624], ["H", 0.8333, 0.5, 0.2624], ["H", 0.0, 0.8333, 0.2624], ["H", 0.0, 0.3333, 0.2624], ["O", 0.7321, 0.7972, 0.7493], ["O", 0.024, 0.0061, 0.9626], ["O", 0.0495, 0.4968, 0.8082], ["O", 0.9624, 0.3433, 0.6918], ["Y", 0.1061, 0.7143, 0.7937], ["O", 0.4981, 0.7984, 0.8138], ["Al", 0.5116, 0.2589, 0.6729], ["Al", 0.8227, 0.3822, 0.6783], ["O", 0.8204, 0.4026, 0.8777], ["O", 0.1804, 0.5204, 0.9079], ["O", 0.5133, 0.5504, 0.794], ["O", 0.8076, 0.1452, 0.6483], ["O", 0.2208, 0.7556, 0.84], ["O", 0.0628, 0.6716, 0.8895], ["Al", 0.9828, 0.1315, 0.8733], ["O", 0.6442, 0.7426, 0.9154], ["Al", 0.1421, 0.488, 0.6668], ["Y", 0.505, 0.099, 0.7299], ["O", 0.6727, 0.348, 0.6473], ["O", 0.2018, 0.558, 0.7029], ["O", 0.1178, 0.2355, 0.9005], ["O", 0.83, 0.8041, 0.6924], ["O", 0.3202, 0.1101, 0.7517], ["Al", 0.7903, 0.7996, 0.843], ["Y", 0.3271, 0.4792, 0.934], ["O", 0.8972, 0.7307, 0.8571], ["O", 0.1925, 0.9539, 0.9101], ["Al", 0.8046, 0.233, 0.8666], ["Al", 0.0289, 0.3474, 0.7885], ["Y", 0.924, 0.1542, 0.7191], ["O", 0.5467, 0.6506, 0.7017], ["O", 0.7264, 0.2998, 0.7561], ["O", 0.1279, 0.6477, 0.7473], ["Al", 0.0329, 0.4843, 0.7241], ["O", 0.6519, 0.2643, 0.6969], ["O", 0.8282, 0.6806, 0.9635], ["Al", 0.6584, 0.9892, 0.6642], ["O", 0.4357, 0.4501, 0.8972], ["O", 0.6628, 0.8358, 0.6471], ["Al", 0.3515, 0.3712, 0.787], ["Y", 0.3071, 0.3017, 0.8612], ["O", 0.5048, 0.0165, 0.9621], ["O", 0.44, 0.8572, 0.9001], ["O", 0.6241, 0.5046, 0.7438], ["O", 0.1716, 0.848, 0.9642], ["O", 0.0293, 0.0607, 0.7505], ["O", 0.3314, 0.8884, 0.7795], ["Al", 0.2134, 0.1798, 0.7374], ["O", 0.685, 0.9738, 0.7026], ["O", 0.3398, 0.6709, 0.9614], ["O", 0.6733, 0.8384, 0.9661], ["O", 0.0144, 0.3473, 0.7487], ["Y", 0.9869, 0.3109, 0.9312], ["O", 0.6219, 0.0063, 0.7603], ["Al", 0.5097, 0.178, 0.9472], ["O", 0.8441, 0.9768, 0.8524], ["Y", 0.6399, 0.9588, 0.928], ["Y", 0.4565, 0.9126, 0.8532], ["O", 0.5495, 0.2002, 0.9102], ["O", 0.3781, 0.0979, 0.6898], ["O", 0.5406, 0.5398, 0.6462], ["Al", 0.477, 0.8567, 0.7786], ["O", 0.6407, 0.1488, 0.8482], ["O", 0.3498, 0.2097, 0.645], ["O", 0.0096, 0.4975, 0.9606], ["Al", 0.9804, 0.8449, 0.6675], ["O", 0.9789, 0.2819, 0.8539], ["Y", 0.2214, 0.737, 0.9261], ["O", 0.9849, 0.4915, 0.6485], ["O", 0.3741, 0.242, 0.8077], ["O", 0.6516, 0.326, 0.9643], ["O", 0.5226, 0.5294, 0.9636], ["O", 0.4327, 0.3591, 0.6912], ["O", 0.8832, 0.5139, 0.7115], ["O", 0.1269, 0.9403, 0.7992], ["O", 0.3363, 0.1526, 0.9619], ["O", 0.0965, 0.8715, 0.6985], ["Al", 0.2899, 0.7097, 0.727], ["O", 0.1592, 0.3277, 0.9634], ["Al", 0.2657, 0.9162, 0.6823], ["Y", 0.9939, 0.0523, 0.8056], ["O", 0.1628, 0.8458, 0.6477], ["Al", 0.6999, 0.6591, 0.7762], ["Al", 0.5965, 0.6052, 0.8897], ["O", 0.7946, 0.7961, 0.8045], ["Al", 0.4794, 0.4793, 0.7212], ["O", 0.2894, 0.6347, 0.647], ["Al", 0.6819, 0.6903, 0.9501], ["Al", 0.1657, 0.9959, 0.9455], ["Al", 0.6692, 0.6897, 0.669], ["Al", 0.5146, 0.2051, 0.8319], ["O", 0.5084, 0.9943, 0.6481], ["O", 0.0157, 0.0021, 0.647], ["O", 0.1101, 0.096, 0.8508], ["Al", 0.3207, 0.0537, 0.7905], ["O", 0.8634, 0.6345, 0.7679], ["O", 0.3203, 0.5037, 0.8421], ["Y", 0.1408, 0.9009, 0.8633], ["O", 0.865, 0.1806, 0.7949], ["O", 0.1631, 0.2984, 0.7955], ["O", 0.4441, 0.7362, 0.7474], ["Y", 0.1328, 0.5281, 0.8575], ["Al", 0.2593, 0.2624, 0.6719], ["Al", 0.8826, 0.5965, 0.8824], ["O", 0.8363, 0.6906, 0.6462], ["O", 0.3628, 0.8679, 0.7069], ["Al", 0.4806, 0.6328, 0.8253], ["O", 0.5425, 0.3463, 0.856], ["O", 0.7155, 0.5417, 0.9002], ["Al", 0.6333, 0.3536, 0.8891], ["O", 0.3579, 0.0465, 0.8446], ["O", 0.6104, 0.6779, 0.854], ["O", 0.1416, 0.1919, 0.702], ["O", 0.3333, 0.3703, 0.7469], ["O", 0.5359, 0.1422, 0.7965], ["Al", 0.6108, 0.8092, 0.7253], ["Y", 0.9482, 0.8285, 0.7351], ["Al", 0.7035, 0.1677, 0.7824], ["O", 0.8201, 0.1517, 0.9621], ["O", 0.8166, 0.1339, 0.8982], ["O", 0.1772, 0.3456, 0.6493], ["Al", 0.7699, 0.4717, 0.7442]]}, "structure_after_r2scan": {"lattice_angstrom": [[9.228, 5.328, 0.0], [-9.228, 5.328, 0.0], [0.0, 0.0, 44.871]], "sites_fractional": [["Si", 0.9962, 0.4952, 0.6118], ["Si", 0.1647, 0.8314, 0.6109], ["Si", 1.0, 0.9967, 0.6115], ["Si", 0.1727, 0.3312, 0.6099], ["Si", 0.323, 0.6563, 0.6121], ["Si", 0.3365, 0.1662, 0.608], ["Si", 0.506, 0.5068, 0.6112], ["Si", 0.6629, 0.8315, 0.6109], ["Si", 0.4973, 0.996, 0.6101], ["Si", 0.6667, 0.3315, 0.6109], ["Si", 0.8314, 0.6678, 0.6105], ["Si", 0.8279, 0.1602, 0.6111], ["C", 0.1615, 0.6632, 0.5972], ["C", 0.3324, 0.997, 0.5964], ["C", 0.1665, 0.1634, 0.5967], ["C", 0.335, 0.4984, 0.5964], ["C", 0.4941, 0.8272, 0.5977], ["C", 0.5031, 0.3363, 0.5967], ["C", 0.6687, 0.67, 0.596], ["C", 0.8324, 0.9976, 0.5975], ["C", 0.665, 0.1647, 0.5964], ["C", 0.8324, 0.4992, 0.5979], ["C", 0.9994, 0.8315, 0.5966], ["C", 0.0001, 0.329, 0.5984], ["Si", 0.1654, 0.6659, 0.555], ["Si", 0.3331, 0.9989, 0.5544], ["Si", 0.1662, 0.1661, 0.5544], ["Si", 0.3341, 0.5001, 0.5547], ["Si", 0.4985, 0.8315, 0.5551], ["Si", 0.5012, 0.3346, 0.5546], ["Si", 0.6671, 0.6676, 0.5544], ["Si", 0.833, 0.9993, 0.555], ["Si", 0.6662, 0.1663, 0.5545], ["Si", 0.8334, 0.5002, 0.555], ["Si", 0.9997, 0.8328, 0.5547], ["Si", 0.0, 0.3325, 0.5551], ["C", 0.1667, 0.5, 0.5407], ["C", 0.3333, 0.8333, 0.5407], ["C", 0.1667, 1.0, 0.5407], ["C", 0.3333, 0.3333, 0.5407], ["C", 0.5, 0.6667, 0.5407], ["C", 0.5, 0.1667, 0.5407], ["C", 0.6667, 0.5, 0.5407], ["C", 0.8333, 0.8333, 0.5407], ["C", 0.6667, 1.0, 0.5407], ["C", 0.8333, 0.3333, 0.5407], ["C", 0.0, 0.6667, 0.5407], ["C", 0.0, 0.1667, 0.5407], ["Si", 0.1667, 0.5, 0.4985], ["Si", 0.3333, 0.8333, 0.4985], ["Si", 0.1667, 1.0, 0.4985], ["Si", 0.3333, 0.3333, 0.4985], ["Si", 0.5, 0.6667, 0.4985], ["Si", 0.5, 0.1667, 0.4985], ["Si", 0.6667, 0.5, 0.4985], ["Si", 0.8333, 0.8333, 0.4985], ["Si", 0.6667, 1.0, 0.4985], ["Si", 0.8333, 0.3333, 0.4985], ["Si", 0.0, 0.6667, 0.4985], ["Si", 0.0, 0.1667, 0.4985], ["C", 0.1667, 0.6667, 0.4844], ["C", 0.3333, 0.0, 0.4844], ["C", 0.1667, 0.1667, 0.4844], ["C", 0.3333, 0.5, 0.4844], ["C", 0.5, 0.8333, 0.4844], ["C", 0.5, 0.3333, 0.4844], ["C", 0.6667, 0.6667, 0.4844], ["C", 0.8333, 0.0, 0.4844], ["C", 0.6667, 0.1667, 0.4844], ["C", 0.8333, 0.5, 0.4844], ["C", 0.0, 0.8333, 0.4844], ["C", 0.0, 0.3333, 0.4844], ["Si", 0.1667, 0.6667, 0.4424], ["Si", 0.3333, 0.0, 0.4424], ["Si", 0.1667, 0.1667, 0.4424], ["Si", 0.3333, 0.5, 0.4424], ["Si", 0.5, 0.8333, 0.4424], ["Si", 0.5, 0.3333, 0.4424], ["Si", 0.6667, 0.6667, 0.4424], ["Si", 0.8333, 0.0, 0.4424], ["Si", 0.6667, 0.1667, 0.4424], ["Si", 0.8333, 0.5, 0.4424], ["Si", 0.0, 0.8333, 0.4424], ["Si", 0.0, 0.3333, 0.4424], ["C", 1.0, 0.5, 0.4285], ["C", 0.1667, 0.8333, 0.4285], ["C", 0.0, 0.0, 0.4285], ["C", 0.1667, 0.3333, 0.4285], ["C", 0.3333, 0.6667, 0.4285], ["C", 0.3333, 0.1667, 0.4285], ["C", 0.5, 0.5, 0.4285], ["C", 0.6667, 0.8333, 0.4285], ["C", 0.5, 1.0, 0.4285], ["C", 0.6667, 0.3333, 0.4285], ["C", 0.8333, 0.6667, 0.4285], ["C", 0.8333, 0.1667, 0.4285], ["Si", 1.0, 0.5, 0.3863], ["Si", 0.1667, 0.8333, 0.3863], ["Si", 0.0, 0.0, 0.3863], ["Si", 0.1667, 0.3333, 0.3863], ["Si", 0.3333, 0.6667, 0.3863], ["Si", 0.3333, 0.1667, 0.3863], ["Si", 0.5, 0.5, 0.3863], ["Si", 0.6667, 0.8333, 0.3863], ["Si", 0.5, 1.0, 0.3863], ["Si", 0.6667, 0.3333, 0.3863], ["Si", 0.8333, 0.6667, 0.3863], ["Si", 0.8333, 0.1667, 0.3863], ["C", 0.1667, 0.6667, 0.3722], ["C", 0.3333, 0.0, 0.3722], ["C", 0.1667, 0.1667, 0.3722], ["C", 0.3333, 0.5, 0.3722], ["C", 0.5, 0.8333, 0.3722], ["C", 0.5, 0.3333, 0.3722], ["C", 0.6667, 0.6667, 0.3722], ["C", 0.8333, 0.0, 0.3722], ["C", 0.6667, 0.1667, 0.3722], ["C", 0.8333, 0.5, 0.3722], ["C", 0.0, 0.8333, 0.3722], ["C", 0.0, 0.3333, 0.3722], ["H", 0.1667, 0.6667, 0.3484], ["H", 0.3333, 0.0, 0.3484], ["H", 0.1667, 0.1667, 0.3484], ["H", 0.3333, 0.5, 0.3484], ["H", 0.5, 0.8333, 0.3484], ["H", 0.5, 0.3333, 0.3484], ["H", 0.6667, 0.6667, 0.3484], ["H", 0.8333, 0.0, 0.3484], ["H", 0.6667, 0.1667, 0.3484], ["H", 0.8333, 0.5, 0.3484], ["H", 0.0, 0.8333, 0.3484], ["H", 0.0, 0.3333, 0.3484], ["Si", 0.0015, 0.5023, 0.9976], ["Si", 0.1652, 0.8364, 0.0012], ["Si", 0.0017, 0.0017, 0.9994], ["Si", 0.1716, 0.338, 0.9999], ["Si", 0.3326, 0.6683, 0.9993], ["Si", 0.3306, 0.1644, 0.9996], ["Si", 0.4999, 0.5024, 0.0015], ["Si", 0.6673, 0.8354, 0.0002], ["Si", 0.5004, 0.0004, 0.0015], ["Si", 0.6657, 0.3348, 0.0001], ["Si", 0.8351, 0.6684, 0.0001], ["Si", 0.8304, 0.1658, 0.9984], ["C", 0.1669, 0.6692, 0.0136], ["C", 0.3339, 0.0016, 0.0146], ["C", 0.1674, 0.1682, 0.0135], ["C", 0.3342, 0.5035, 0.0144], ["C", 0.5004, 0.834, 0.0138], ["C", 0.4967, 0.3328, 0.0137], ["C", 0.6679, 0.6689, 0.0145], ["C", 0.8345, 0.0011, 0.0131], ["C", 0.6671, 0.1681, 0.0143], ["C", 0.8341, 0.5008, 0.0131], ["C", 0.9989, 0.8352, 0.0144], ["C", 0.0003, 0.3338, 0.0124], ["Si", 0.1665, 0.6667, 0.0557], ["Si", 0.3333, 0.0004, 0.0564], ["Si", 0.167, 0.1668, 0.0559], ["Si", 0.3331, 0.5007, 0.0562], ["Si", 0.4999, 0.8331, 0.0561], ["Si", 0.4988, 0.3327, 0.056], ["Si", 0.6671, 0.6673, 0.0563], ["Si", 0.8338, 0.0001, 0.0556], ["Si", 0.6674, 0.1672, 0.056], ["Si", 0.8337, 0.4999, 0.0555], ["Si", 0.9994, 0.8336, 0.0562], ["Si", 0.9996, 0.3333, 0.0551], ["C", 0.1667, 0.5, 0.07], ["C", 0.3333, 0.8333, 0.07], ["C", 0.1667, 1.0, 0.07], ["C", 0.3333, 0.3333, 0.07], ["C", 0.5, 0.6667, 0.07], ["C", 0.5, 0.1667, 0.07], ["C", 0.6667, 0.5, 0.07], ["C", 0.8333, 0.8333, 0.07], ["C", 0.6667, 1.0, 0.07], ["C", 0.8333, 0.3333, 0.07], ["C", 0.0, 0.6667, 0.07], ["C", 0.0, 0.1667, 0.07], ["Si", 0.1667, 0.5, 0.1122], ["Si", 0.3333, 0.8333, 0.1122], ["Si", 0.1667, 1.0, 0.1122], ["Si", 0.3333, 0.3333, 0.1122], ["Si", 0.5, 0.6667, 0.1122], ["Si", 0.5, 0.1667, 0.1122], ["Si", 0.6667, 0.5, 0.1122], ["Si", 0.8333, 0.8333, 0.1122], ["Si", 0.6667, 1.0, 0.1122], ["Si", 0.8333, 0.3333, 0.1122], ["Si", 0.0, 0.6667, 0.1122], ["Si", 0.0, 0.1667, 0.1122], ["C", 0.1667, 0.6667, 0.1263], ["C", 0.3333, 0.0, 0.1263], ["C", 0.1667, 0.1667, 0.1263], ["C", 0.3333, 0.5, 0.1263], ["C", 0.5, 0.8333, 0.1263], ["C", 0.5, 0.3333, 0.1263], ["C", 0.6667, 0.6667, 0.1263], ["C", 0.8333, 0.0, 0.1263], ["C", 0.6667, 0.1667, 0.1263], ["C", 0.8333, 0.5, 0.1263], ["C", 0.0, 0.8333, 0.1263], ["C", 0.0, 0.3333, 0.1263], ["Si", 0.1667, 0.6667, 0.1684], ["Si", 0.3333, 0.0, 0.1684], ["Si", 0.1667, 0.1667, 0.1684], ["Si", 0.3333, 0.5, 0.1684], ["Si", 0.5, 0.8333, 0.1684], ["Si", 0.5, 0.3333, 0.1684], ["Si", 0.6667, 0.6667, 0.1684], ["Si", 0.8333, 0.0, 0.1684], ["Si", 0.6667, 0.1667, 0.1684], ["Si", 0.8333, 0.5, 0.1684], ["Si", 0.0, 0.8333, 0.1684], ["Si", 0.0, 0.3333, 0.1684], ["C", 1.0, 0.5, 0.1822], ["C", 0.1667, 0.8333, 0.1822], ["C", 0.0, 0.0, 0.1822], ["C", 0.1667, 0.3333, 0.1822], ["C", 0.3333, 0.6667, 0.1822], ["C", 0.3333, 0.1667, 0.1822], ["C", 0.5, 0.5, 0.1822], ["C", 0.6667, 0.8333, 0.1822], ["C", 0.5, 1.0, 0.1822], ["C", 0.6667, 0.3333, 0.1822], ["C", 0.8333, 0.6667, 0.1822], ["C", 0.8333, 0.1667, 0.1822], ["Si", 1.0, 0.5, 0.2245], ["Si", 0.1667, 0.8333, 0.2245], ["Si", 0.0, 0.0, 0.2245], ["Si", 0.1667, 0.3333, 0.2245], ["Si", 0.3333, 0.6667, 0.2245], ["Si", 0.3333, 0.1667, 0.2245], ["Si", 0.5, 0.5, 0.2245], ["Si", 0.6667, 0.8333, 0.2245], ["Si", 0.5, 1.0, 0.2245], ["Si", 0.6667, 0.3333, 0.2245], ["Si", 0.8333, 0.6667, 0.2245], ["Si", 0.8333, 0.1667, 0.2245], ["C", 0.1667, 0.6667, 0.2385], ["C", 0.3333, 0.0, 0.2385], ["C", 0.1667, 0.1667, 0.2385], ["C", 0.3333, 0.5, 0.2385], ["C", 0.5, 0.8333, 0.2385], ["C", 0.5, 0.3333, 0.2385], ["C", 0.6667, 0.6667, 0.2385], ["C", 0.8333, 0.0, 0.2385], ["C", 0.6667, 0.1667, 0.2385], ["C", 0.8333, 0.5, 0.2385], ["C", 0.0, 0.8333, 0.2385], ["C", 0.0, 0.3333, 0.2385], ["H", 0.1667, 0.6667, 0.2624], ["H", 0.3333, 0.0, 0.2624], ["H", 0.1667, 0.1667, 0.2624], ["H", 0.3333, 0.5, 0.2624], ["H", 0.5, 0.8333, 0.2624], ["H", 0.5, 0.3333, 0.2624], ["H", 0.6667, 0.6667, 0.2624], ["H", 0.8333, 0.0, 0.2624], ["H", 0.6667, 0.1667, 0.2624], ["H", 0.8333, 0.5, 0.2624], ["H", 0.0, 0.8333, 0.2624], ["H", 0.0, 0.3333, 0.2624], ["O", 0.7254, 0.7366, 0.7514], ["O", 0.022, 0.0151, 0.9625], ["O", 0.0417, 0.4091, 0.8056], ["O", 0.9754, 0.2978, 0.6879], ["Y", 0.0797, 0.6226, 0.7939], ["O", 0.4769, 0.7085, 0.8151], ["Al", 0.5066, 0.1938, 0.6701], ["Al", 0.8229, 0.3161, 0.6744], ["O", 0.8291, 0.3162, 0.8712], ["O", 0.1529, 0.3941, 0.9031], ["O", 0.5005, 0.4627, 0.7945], ["O", 0.8, 0.1434, 0.6479], ["O", 0.1936, 0.6626, 0.8402], ["O", 0.0443, 0.5906, 0.8928], ["Al", 0.9698, 0.0181, 0.8774], ["O", 0.6232, 0.6536, 0.9135], ["Al", 0.1445, 0.4619, 0.6657], ["Y", 0.5081, 0.031, 0.7278], ["O", 0.6709, 0.323, 0.648], ["O", 0.2039, 0.5054, 0.7025], ["O", 0.1055, 0.0913, 0.9075], ["O", 0.8336, 0.8175, 0.6936], ["O", 0.3029, 0.0256, 0.7461], ["Al", 0.7721, 0.6957, 0.8438], ["Y", 0.3517, 0.5141, 0.9295], ["O", 0.8878, 0.6293, 0.8533], ["O", 0.17, 0.8854, 0.9104], ["Al", 0.8114, 0.139, 0.8696], ["Al", 0.0295, 0.266, 0.7841], ["Y", 0.9369, 0.0872, 0.7088], ["O", 0.5544, 0.6158, 0.7037], ["O", 0.6925, 0.2196, 0.7575], ["O", 0.1153, 0.5772, 0.747], ["Al", 0.0265, 0.4147, 0.7224], ["O", 0.6487, 0.1655, 0.69], ["O", 0.8258, 0.6752, 0.9638], ["Al", 0.6442, 0.9946, 0.6676], ["O", 0.4146, 0.3734, 0.9034], ["O", 0.6557, 0.8364, 0.6485], ["Al", 0.3464, 0.2864, 0.7839], ["Y", 0.2811, 0.2291, 0.8695], ["O", 0.4995, 0.0071, 0.9646], ["O", 0.4069, 0.7636, 0.9025], ["O", 0.6275, 0.4513, 0.7433], ["O", 0.1594, 0.851, 0.965], ["O", 0.0377, 0.0143, 0.7423], ["O", 0.3186, 0.8241, 0.7826], ["Al", 0.2236, 0.1201, 0.7296], ["O", 0.6597, 0.933, 0.7047], ["O", 0.3318, 0.6683, 0.9627], ["O", 0.6624, 0.8259, 0.9628], ["O", 0.0007, 0.27, 0.7453], ["Y", 0.0115, 0.2095, 0.934], ["O", 0.6064, 0.9298, 0.7622], ["Al", 0.503, 0.1666, 0.9494], ["O", 0.8348, 0.8704, 0.8565], ["Y", 0.6023, 0.9501, 0.9255], ["Y", 0.4403, 0.8258, 0.8547], ["O", 0.544, 0.1345, 0.9147], ["O", 0.3683, 0.0545, 0.6916], ["O", 0.5292, 0.5354, 0.6466], ["Al", 0.4602, 0.7847, 0.7815], ["O", 0.6226, 0.0511, 0.8703], ["O", 0.352, 0.1764, 0.6444], ["O", 0.0144, 0.5138, 0.9618], ["Al", 0.9741, 0.8324, 0.6684], ["O", 0.9796, 0.1704, 0.8554], ["Y", 0.1673, 0.6922, 0.9337], ["O", 0.9846, 0.4672, 0.6489], ["O", 0.3664, 0.1387, 0.7996], ["O", 0.6431, 0.3211, 0.9644], ["O", 0.5116, 0.5213, 0.965], ["O", 0.4613, 0.3283, 0.6885], ["O", 0.8629, 0.4264, 0.7121], ["O", 0.0793, 0.8523, 0.7887], ["O", 0.3284, 0.1419, 0.961], ["O", 0.0755, 0.8187, 0.6989], ["Al", 0.28, 0.6528, 0.7268], ["O", 0.1916, 0.347, 0.9636], ["Al", 0.2477, 0.8732, 0.6836], ["Y", 0.9715, 0.9745, 0.8099], ["O", 0.1557, 0.8342, 0.6476], ["Al", 0.6891, 0.5871, 0.7764], ["Al", 0.5848, 0.5032, 0.8918], ["O", 0.773, 0.7175, 0.8059], ["Al", 0.4907, 0.4358, 0.7199], ["O", 0.2833, 0.6218, 0.6471], ["Al", 0.6731, 0.6713, 0.9503], ["Al", 0.1506, 0.9902, 0.9395], ["Al", 0.6647, 0.6859, 0.6696], ["Al", 0.4667, 0.1107, 0.8285], ["O", 0.4992, 0.9971, 0.6469], ["O", 0.0053, 0.9887, 0.6476], ["O", 0.1053, 0.0078, 0.8516], ["Al", 0.2662, 0.9589, 0.7823], ["O", 0.8529, 0.5573, 0.7705], ["O", 0.304, 0.4189, 0.8438], ["Y", 0.125, 0.8092, 0.8649], ["O", 0.8666, 0.103, 0.7936], ["O", 0.1622, 0.2177, 0.7935], ["O", 0.4292, 0.6763, 0.7483], ["Y", 0.1107, 0.4364, 0.8562], ["Al", 0.2913, 0.2637, 0.6691], ["Al", 0.8693, 0.4986, 0.8801], ["O", 0.8267, 0.6832, 0.6475], ["O", 0.3396, 0.8108, 0.7066], ["Al", 0.4648, 0.5423, 0.8262], ["O", 0.5026, 0.2399, 0.856], ["O", 0.6969, 0.4277, 0.8951], ["Al", 0.6233, 0.2323, 0.8825], ["O", 0.3375, 0.9491, 0.8447], ["O", 0.5935, 0.5724, 0.8548], ["O", 0.1663, 0.1654, 0.6962], ["O", 0.3426, 0.3027, 0.744], ["O", 0.5886, 0.07, 0.812], ["Al", 0.6092, 0.7717, 0.7292], ["Y", 0.9463, 0.7819, 0.7391], ["Al", 0.7048, 0.0954, 0.7829], ["O", 0.8205, 0.1513, 0.9621], ["O", 0.8308, 0.0492, 0.9019], ["O", 0.1938, 0.3351, 0.6476], ["Al", 0.7618, 0.4013, 0.7456]]}, "definitions": "The barrier for holes is the channel's valence edge less the insulator's, and that for electrons is the insulator's conduction edge less the channel's. By our own rule, the glass's valence edge passes over one filled level for every 20 anions, which in oxides usually puts it 0.2 to 0.7 eV under the highest, and with nitrogen can put it further. Its conduction edge passes over up to as many empty levels that are spread over fewer than ten atoms.", "run_times": ["r²SCAN and HSE06 on the channel's crystal (8 atoms): 8 s on 16 vCPUs (Intel Xeon).", "melt, quench and vibrations of the glass with PET-MAD, 6 runs (115 atoms): 1,015 to 2,264 s each on 4 vCPUs (AMD EPYC, Intel Xeon).", "r²SCAN relaxation of the glass in the DFT code, 6 runs (115 atoms): 102 to 998 s each on 16 vCPUs (AMD EPYC, Intel Xeon).", "levels of the glass in the DFT code, once with HSE06 and twice with dielectric-dependent PBE0, 6 runs (115 atoms): 194 to 282 s each on 16 vCPUs (AMD EPYC, Intel Xeon).", "melt and quench of the insulator on the channel with PET-MAD, 10 runs (290 atoms): 808 to 1,648 s each on 16 vCPUs (AMD EPYC, Intel Xeon).", "r²SCAN relaxation of the stack in the DFT code, 10 runs (386 atoms): 159 to 420 s each on 16 vCPUs (AMD EPYC, Intel Xeon)."]}